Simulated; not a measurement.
{"material": "amorphous SiO₂/largely crystalline HfO₂ with an oxide layer of 50% B and 50% Zr", "family": "dipole layers between amorphous silica and largely crystalline hafnia", "design": {"dopant": "B", "codopant": "Zr", "share": 50}, "added_cations_1e14_per_cm2": {"B": 3.63, "Zr": 3.63}, "method": "Learned potentials made this structure. NEP89 quenched the two films, and PET-MAD relaxed them, and then, with every mass set to 25 u, melted the middle of the stack at 5000 K, held it at 3200 K for 4.5 ps, cooled it to 1400 K in 9 ps and then to 100 K, and relaxed it. r²SCAN at 500 eV (PAW, Γ point, dipole correction) then relaxed it for up to 12 steps, towards 0.12 eV/Å. Atoms tagged 0 stayed where the potentials put them, and those tagged 2 moved as one body. The undoped stacks' and crystalline oxides' values were calculated beforehand in the DFT code, with the same PAW files. A threshold shift is the vacuum step of a blank, which is the same stack with a layer of HfO₂, less this stack's.", "check_against_measurements": "This method missed its check: for six elements, differences between mean shifts were 0.32 V off, where 0.25 was allowed and predicting no change gives 0.44. That supports a large change's direction, and not its size. The other quantities are unchecked. No measured shift was compared for B. No measured shift was compared for Zr.", "limits": "There is no silicon channel, gate metal or fixed charge, and the layer was put at the interface by hand. The potentials have no explicit long-range electrostatics. PET-MAD's energies favour large dipoles more than r²SCAN's do, so it probably exaggerates differences between layers. The slab's free faces can set its gap. The melt's height is fixed by an assumed volume for each oxide, which the added thickness mostly repeats.", "note": "This is one small glass. Its step scatters from glass to glass by 0.6 to 1.2 V, depending on the layer, so only the mean of many is a prediction. A state's shares are as the DFT code divides it among the atoms, and another division would give other shares.", "zero_of_the_shifts": "The blank only adds HfO₂ to HfO₂, which should shift nothing, yet its vacuum step lies 0.26 ± 0.05 V from that of the stack with no layer, for an unknown cause. So the zero of these shifts is unsure by about that much, and those from the blank were mostly more negative than the measured ones. This layer's mean shift is negative from the blank and positive from the stack with no layer, so the calculation doesn't show which way it moves a threshold.", "threshold_shift_of_all_cells_V": {"mean": -0.126, "standard_error": 0.064, "cells": 127, "mean_from_the_stack_with_no_layer": 0.138}, "r2SCAN": {"vacuum_step_hafnia_less_silica_eV": -1.691, "slab_gap_eV": 4.265, "highest_filled_state_shares": {"Si": 0.04, "O": 0.96, "Hf": 0.0, "B": 0.0, "Zr": 0.0}, "lowest_empty_state_shares": {"Si": 0.0, "O": 0.39, "Hf": 0.6, "B": 0.0, "Zr": 0.0}, "threshold_shift_V": 0.065, "largest_force_left_eV_per_angstrom": 0.158, "dopants": {"B": {"effective_coordination_number": 2.91, "oxygen_bond_angstrom": 1.37, "share_of_its_oxygens_on_Si": 0.36, "share_of_its_oxygens_on_Hf": 0.18}, "Zr": {"effective_coordination_number": 5.36, "oxygen_bond_angstrom": 2.099, "share_of_its_oxygens_on_Si": 0.27, "share_of_its_oxygens_on_Hf": 0.59}}, "Si_O_Si_bridges": 44, "oxygens_on_one_Si": 8, "O_O_bonds": 0}, "structure_from_the_learned_potentials": {"cell_angstrom": [10.5, 10.5, 29.0], "elements": "Si Si O O Si O O Si O Si Si Si O O O O Si Si O O O O Si O O O O O Si O Si O O O O O Si O Si O Si O O O O O O O O O Si O Si Si Si Si O Si O O O O O Si Si O O O O O O Si O O O O O O Hf O O O O O Hf O O Hf O Hf O O Hf O O O Hf Hf O Hf Hf O O Hf O O O O Hf Hf O Hf Hf Hf O O O O Hf O O O O O O O Hf O Hf Hf O O Hf O O O O Hf Hf Hf O Hf O O O O O O O B O O Zr Zr B O Zr O B O O O O B Zr O", "tags": "1001111011100101110100101010010110101001110001111110100011100001001110101122122121122222211111211212222112122221212111122211111121222121212111221111111111111111111111", "positions_angstrom": [[5.426, 2.587, 12.72], [10.06, 7.42, 6.34], [2.42, 7.739, 7.479], [3.361, 8.027, 9.849], [0.589, 4.489, 15.032], [0.712, 3.24, 9.678], [6.477, 5.622, 10.174], [6.4, 3.985, 6.887], [5.226, 10.063, 10.187], [9.951, 9.56, 13.668], [8.042, 2.216, 11.511], [7.18, 6.887, 6.034], [9.618, 8.591, 7.392], [3.798, 9.19, 12.081], [2.889, 2.609, 8.403], [0.46, 9.576, 9.886], [0.471, 3.206, 11.326], [7.682, 4.728, 9.585], [6.654, 5.325, 5.944], [10.491, 4.778, 11.557], [2.307, 5.9, 5.683], [6.117, 7.909, 5.303], [5.153, 5.186, 10.992], [0.992, 3.598, 6.877], [4.151, 4.399, 9.999], [8.722, 7.001, 5.474], [0.782, 7.048, 10.195], [6.251, 1.048, 8.45], [8.091, 9.01, 7.757], [4.648, 1.384, 11.874], [3.432, 8.661, 8.329], [2.551, 0.487, 10.597], [2.076, 8.004, 16.381], [0.709, 1.144, 8.324], [7.711, 3.417, 10.504], [4.889, 4.062, 7.456], [10.052, 6.073, 10.706], [2.571, 5.163, 8.157], [4.986, 8.916, 5.928], [0.319, 9.241, 12.381], [1.582, 0.113, 9.304], [9.338, 7.437, 11.396], [0.806, 8.001, 5.436], [0.138, 6.085, 7.101], [6.625, 2.439, 6.306], [7.982, 1.052, 16.542], [7.544, 0.837, 10.828], [4.515, 2.582, 14.022], [9.643, 2.27, 11.724], [9.049, 5.563, 9.563], [3.479, 7.705, 11.464], [2.778, 10.134, 8.322], [0.137, 8.386, 10.95], [1.266, 2.675, 8.212], [3.678, 4.028, 8.523], [6.469, 0.862, 6.826], [4.61, 6.568, 11.604], [4.027, 0.051, 11.182], [9.201, 8.376, 14.354], [7.447, 4.266, 8.086], [7.717, 10.283, 6.77], [4.834, 8.659, 7.535], [3.55, 8.438, 5.242], [6.668, 0.104, 9.701], [1.484, 5.181, 6.931], [7.299, 7.582, 7.52], [2.213, 7.067, 12.344], [7.69, 9.425, 9.252], [7.049, 2.296, 12.821], [5.354, 0.035, 5.901], [5.046, 6.078, 17.62], [2.321, 7.546, 5.864], [5.4, 4.095, 12.138], [10.205, 4.379, 19.822], [3.641, 4.441, 23.707], [6.086, 7.936, 23.755], [7.684, 0.955, 20.008], [6.406, 6.184, 21.943], [7.523, 0.936, 22.223], [10.271, 2.759, 17.826], [3.685, 6.18, 21.747], [1.036, 2.919, 14.916], [5.005, 8.002, 19.385], [8.94, 9.683, 21.746], [7.523, 4.435, 22.229], [8.894, 7.936, 23.704], [3.64, 0.936, 23.698], [2.274, 7.933, 22.224], [6.081, 0.931, 23.748], [1.149, 4.474, 18.44], [5.06, 0.979, 19.665], [3.405, 1.646, 16.134], [8.862, 9.764, 19.65], [2.571, 6.106, 18.191], [8.888, 0.938, 23.699], [7.489, 6.317, 18.217], [1.382, 7.947, 18.277], [10.188, 6.183, 23.332], [1.2, 5.09, 16.401], [2.274, 4.435, 22.229], [4.939, 9.682, 23.326], [6.405, 2.686, 21.94], [1.16, 9.684, 21.945], [3.356, 9.665, 16.14], [2.557, 9.876, 18.075], [6.085, 4.431, 23.758], [0.981, 5.539, 13.834], [8.933, 2.689, 21.746], [4.937, 6.182, 23.334], [2.271, 0.936, 22.227], [3.684, 2.692, 21.748], [8.894, 6.123, 19.644], [7.526, 7.933, 22.228], [3.863, 2.684, 19.623], [1.155, 6.183, 21.938], [0.546, 0.555, 16.593], [5.012, 2.61, 17.642], [8.18, 7.934, 20.204], [9.0, 2.729, 19.596], [8.892, 4.441, 23.704], [3.687, 9.681, 21.742], [1.154, 2.684, 21.937], [2.537, 0.888, 20.12], [0.02, 6.485, 18.504], [9.816, 0.528, 14.142], [2.492, 7.968, 20.034], [1.111, 0.984, 18.446], [5.051, 10.011, 17.464], [10.187, 9.683, 23.334], [3.985, 6.18, 19.618], [0.836, 7.932, 23.754], [0.83, 0.936, 23.756], [4.936, 2.684, 23.333], [5.029, 4.412, 19.608], [0.835, 4.432, 23.755], [7.469, 2.795, 18.292], [3.644, 7.934, 23.697], [3.962, 9.785, 19.59], [10.185, 2.684, 23.331], [6.486, 4.549, 18.052], [7.272, 4.576, 16.135], [6.57, 0.93, 18.058], [6.41, 9.682, 21.935], [8.934, 6.186, 21.746], [10.167, 1.04, 19.806], [2.691, 10.444, 14.408], [9.451, 4.079, 15.254], [7.399, 7.992, 15.876], [7.692, 4.484, 20.069], [4.019, 2.776, 16.629], [3.744, 4.065, 16.272], [8.642, 6.196, 14.908], [6.125, 8.008, 17.436], [3.414, 6.115, 16.211], [8.352, 4.972, 15.471], [2.514, 4.496, 20.11], [9.672, 1.749, 15.906], [7.393, 9.538, 18.285], [2.154, 6.217, 13.461], [3.24, 6.071, 14.238], [4.561, 7.998, 16.024], [2.274, 2.713, 18.36], [1.671, 2.701, 12.28], [8.35, 7.514, 15.094], [2.628, 1.889, 14.082], [0.022, 9.319, 18.669]]}, "structure_after_r2SCAN": {"cell_angstrom": [10.5, 10.5, 29.0], "elements": "Si Si O O Si O O Si O Si Si Si O O O O Si Si O O O O Si O O O O O Si O Si O O O O O Si O Si O Si O O O O O O O O O Si O Si Si Si Si O Si O O O O O Si Si O O O O O O Si O O O O O O Hf O O O O O Hf O O Hf O Hf O O Hf O O O Hf Hf O Hf Hf O O Hf O O O O Hf Hf O Hf Hf Hf O O O O Hf O O O O O O O Hf O Hf Hf O O Hf O O O O Hf Hf Hf O Hf O O O O O O O B O O Zr Zr B O Zr O B O O O O B Zr O", "tags": "1001111011100101110100101010010110101001110001111110100011100001001110101122122121122222211111211212222112122221212111122211111121222121212111221111111111111111111111", "positions_angstrom": [[5.501, 2.811, 12.723], [10.06, 7.42, 6.34], [2.42, 7.739, 7.479], [3.458, 8.124, 9.846], [0.43, 5.307, 14.974], [0.697, 3.339, 9.612], [6.253, 5.782, 10.023], [6.4, 3.985, 6.887], [5.358, 10.188, 10.325], [10.029, 10.257, 13.729], [8.075, 2.426, 11.46], [7.18, 6.887, 6.034], [9.618, 8.591, 7.392], [3.86, 9.402, 12.106], [2.889, 2.609, 8.403], [0.689, 9.659, 10.095], [0.448, 3.442, 11.235], [7.556, 4.927, 9.549], [6.654, 5.325, 5.944], [10.43, 4.974, 11.451], [2.307, 5.9, 5.683], [6.117, 7.909, 5.303], [5.018, 5.311, 10.961], [0.992, 3.598, 6.877], [4.069, 4.39, 10.033], [8.722, 7.001, 5.474], [0.693, 7.182, 10.021], [6.251, 1.048, 8.45], [8.091, 9.01, 7.757], [4.73, 1.613, 11.892], [3.432, 8.661, 8.329], [2.703, 0.712, 10.538], [1.936, 8.975, 16.317], [0.709, 1.144, 8.324], [7.688, 3.686, 10.556], [4.889, 4.062, 7.456], [9.987, 6.306, 10.647], [2.571, 5.163, 8.157], [4.986, 8.916, 5.928], [0.263, 9.627, 12.504], [1.665, 0.192, 9.343], [9.568, 7.579, 11.647], [0.806, 8.001, 5.436], [0.138, 6.085, 7.101], [6.625, 2.439, 6.306], [7.891, 2.038, 16.433], [7.661, 1.046, 10.731], [4.584, 2.92, 14.019], [9.673, 2.476, 11.658], [8.826, 5.904, 9.605], [3.489, 7.968, 11.442], [2.778, 10.134, 8.322], [0.417, 8.455, 11.184], [1.266, 2.675, 8.212], [3.678, 4.028, 8.523], [6.469, 0.862, 6.826], [4.326, 6.608, 11.679], [4.125, 0.277, 11.212], [9.242, 9.295, 14.677], [7.447, 4.266, 8.086], [7.717, 10.283, 6.77], [4.834, 8.659, 7.535], [3.55, 8.438, 5.242], [6.761, 0.188, 9.718], [1.484, 5.181, 6.931], [7.299, 7.582, 7.52], [1.91, 7.715, 12.093], [7.726, 9.467, 9.258], [7.112, 2.466, 12.8], [5.354, 0.035, 5.901], [4.913, 7.02, 17.544], [2.321, 7.546, 5.864], [5.478, 4.31, 12.114], [10.071, 5.385, 19.733], [3.542, 5.476, 23.617], [5.987, 8.97, 23.665], [7.573, 1.963, 19.92], [6.307, 7.219, 21.853], [7.424, 1.971, 22.133], [10.175, 3.73, 17.752], [3.586, 7.215, 21.656], [0.927, 3.774, 14.789], [4.883, 9.002, 19.289], [8.84, 10.718, 21.656], [7.424, 5.47, 22.139], [8.794, 8.971, 23.614], [3.541, 1.971, 23.608], [2.175, 8.968, 22.134], [5.982, 1.966, 23.658], [1.005, 5.47, 18.355], [4.949, 1.987, 19.544], [3.223, 2.586, 16.111], [8.746, 10.778, 19.562], [2.448, 7.09, 18.068], [8.788, 1.973, 23.609], [7.359, 7.334, 18.149], [1.255, 8.947, 18.203], [10.088, 7.218, 23.242], [1.059, 5.997, 16.289], [2.175, 5.47, 22.139], [4.84, 10.716, 23.236], [6.306, 3.721, 21.85], [1.06, 10.719, 21.855], [3.245, 10.584, 16.102], [2.453, 10.851, 18.025], [5.986, 5.466, 23.668], [0.739, 6.294, 13.697], [8.834, 3.724, 21.656], [4.838, 7.217, 23.244], [2.172, 1.97, 22.137], [3.585, 3.726, 21.658], [8.777, 7.147, 19.556], [7.427, 8.968, 22.138], [3.763, 3.694, 19.531], [1.056, 7.218, 21.847], [0.46, 1.478, 16.555], [4.857, 3.654, 17.527], [8.06, 8.957, 20.118], [8.885, 3.724, 19.492], [8.792, 5.476, 23.614], [3.588, 10.716, 21.652], [1.055, 3.719, 21.847], [2.436, 1.914, 20.03], [-0.095, 7.476, 18.419], [9.905, 1.271, 14.082], [2.38, 8.952, 19.95], [1.012, 2.01, 18.378], [4.955, 10.987, 17.345], [10.087, 10.718, 23.244], [3.851, 7.18, 19.527], [0.737, 8.966, 23.664], [0.731, 1.97, 23.666], [4.837, 3.719, 23.243], [4.911, 5.415, 19.564], [0.735, 5.466, 23.664], [7.324, 3.772, 18.224], [3.544, 8.969, 23.607], [3.862, 10.792, 19.515], [10.086, 3.719, 23.241], [6.374, 5.542, 18.012], [7.155, 5.51, 16.107], [6.465, 1.914, 17.926], [6.311, 10.717, 21.845], [8.834, 7.221, 21.656], [10.058, 2.048, 19.727], [2.55, 11.216, 14.344], [9.306, 4.894, 15.205], [7.211, 8.834, 15.774], [7.577, 5.506, 19.966], [3.864, 3.749, 16.509], [3.607, 5.01, 16.024], [8.725, 7.09, 15.137], [6.016, 8.976, 17.355], [3.284, 7.072, 16.126], [8.285, 5.851, 15.514], [2.386, 5.54, 20.02], [9.611, 2.589, 15.734], [7.29, 10.538, 18.175], [1.841, 7.025, 13.381], [2.921, 7.143, 14.134], [4.422, 8.916, 15.961], [2.179, 3.747, 18.279], [1.696, 3.084, 12.202], [8.333, 8.392, 15.219], [2.572, 2.633, 14.035], [-0.088, 10.313, 18.623]]}, "run_times": ["melt and quench of 2 cells with the learned potential PET-MAD, 64 runs (166 atoms): 2,030 to 6,661 s each on 4 vCPUs (AMD EPYC, Intel Xeon).", "r²SCAN relaxation, 127 runs (166 atoms): 93 to 760 s each on 16 vCPUs (AMD EPYC, Intel Xeon).", "HSE06 single point, 4 runs (166 atoms): 392 to 608 s each on 16 vCPUs (AMD EPYC)."]}